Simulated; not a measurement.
{"formula": "Li2GaAlSi2O8·2H2O", "space_group": "P2_1", "property": "electric field gradients and quadrupole couplings", "method": {"name": "r²SCAN", "program": "dft", "known_error": "In our tests on 74 crystals, 83 quadrupole couplings of various elements lay typically 10% from the measured ones, and within 25% four times in five, though small ones can be far off."}, "notes": ["The gradients are for atoms at rest. Vzz is the tensor's principal value of largest size. A coupling is the size of eQVzz/h, for the isotope's tabulated quadrupole moment Q (Stone, IAEA, INDC(NDS)-0833, 2021). A site's number counts its element's sites in the structure's order.", "Our tests had no ²H. Where water or a CH₃, NH₃ or NH₄ group turns, a measured coupling is an average, and can be far smaller.", "The remaining notes are on the crystal's structure and ground state.", "The gap in r²SCAN is typically 20 to 30% too narrow, by our tests."], "caution": "Some of these results are doubtful; see the notes after them.", "structure": {"cell": {"a": 8.148, "b": 4.983, "c": 10.566, "beta": 90.06}, "sites": [["Li", "2a", 0.1787, 0, 0.3085], ["Li", "2a", 0.314, 0.9974, 0.8114], ["Ga", "2a", 0.4161, 0.4942, 0.6531], ["Al", "2a", 0.0833, 0.4909, 0.1543], ["H", "2a", 0.0453, 0.878, 0.5163], ["H", "2a", 0.1675, 0.1278, 0.5191], ["H", "2a", 0.3309, 0.1165, 0.028], ["H", "2a", 0.454, 0.8705, 0.0194], ["Si", "2a", 0.1254, 0.4897, 0.8579], ["Si", "2a", 0.3704, 0.4915, 0.3549], ["O", "2a", 0.0425, 0.8315, 0.1832], ["O", "2a", 0.0764, 0.0442, 0.4743], ["O", "2a", 0.1017, 0.8083, 0.8282], ["O", "2a", 0.1642, 0.4297, 0.0051], ["O", "2a", 0.2234, 0.3737, 0.2671], ["O", "2a", 0.2771, 0.371, 0.7751], ["O", "2a", 0.3259, 0.4169, 0.5003], ["O", "2a", 0.3873, 0.813, 0.33], ["O", "2a", 0.4177, 0.0348, 0.9783], ["O", "2a", 0.455, 0.8507, 0.6838]], "relaxed_in": "r²SCAN", "starting_structure": "a calculated one from the Materials Project"}, "values": {"sites": {"Li1": {"Vzz_1e21_V_per_m2": 0.042, "asymmetry": 0.46, "isotope": "7Li", "quadrupole_coupling_size_MHz": 0.041, "highest_NQR_line_MHz": 0.021}, "Li2": {"Vzz_1e21_V_per_m2": 0.03, "asymmetry": 0.3, "isotope": "7Li", "quadrupole_coupling_size_MHz": 0.029, "highest_NQR_line_MHz": 0.015}, "Ga": {"Vzz_1e21_V_per_m2": -2.4, "asymmetry": 0.35, "isotope": "69Ga", "quadrupole_coupling_size_MHz": 9.92, "highest_NQR_line_MHz": 5.06}, "Al": {"Vzz_1e21_V_per_m2": -0.72, "asymmetry": 0.38, "Vzz_axis": "at 17° to its shortest bond (to O)", "isotope": "27Al", "quadrupole_coupling_size_MHz": 2.55, "highest_NQR_line_MHz": 0.746}, "H1": {"Vzz_1e21_V_per_m2": 3.77, "asymmetry": 0.11, "isotope": "2H", "quadrupole_coupling_size_MHz": 0.26, "highest_NQR_line_MHz": 0.202}, "H2": {"Vzz_1e21_V_per_m2": 3.8, "asymmetry": 0.09, "isotope": "2H", "quadrupole_coupling_size_MHz": 0.263, "highest_NQR_line_MHz": 0.203}, "H3": {"Vzz_1e21_V_per_m2": 3.97, "asymmetry": 0.09, "isotope": "2H", "quadrupole_coupling_size_MHz": 0.275, "highest_NQR_line_MHz": 0.212}, "H4": {"Vzz_1e21_V_per_m2": 3.79, "asymmetry": 0.11, "isotope": "2H", "quadrupole_coupling_size_MHz": 0.262, "highest_NQR_line_MHz": 0.204}, "Si1": {"Vzz_1e21_V_per_m2": -0.73, "asymmetry": 0.51}, "Si2": {"Vzz_1e21_V_per_m2": -0.56, "asymmetry": 0.67}, "O1": {"Vzz_1e21_V_per_m2": 5.6, "asymmetry": 0.64, "isotope": "17O", "quadrupole_coupling_size_MHz": 3.47, "highest_NQR_line_MHz": 0.974}, "O2": {"Vzz_1e21_V_per_m2": -13.6, "asymmetry": 0.87, "isotope": "17O", "quadrupole_coupling_size_MHz": 8.43, "highest_NQR_line_MHz": 2.28}, "O3": {"Vzz_1e21_V_per_m2": 5.62, "asymmetry": 0.63, "isotope": "17O", "quadrupole_coupling_size_MHz": 3.48, "highest_NQR_line_MHz": 0.977}, "O4": {"Vzz_1e21_V_per_m2": 6.11, "asymmetry": 0.36, "isotope": "17O", "quadrupole_coupling_size_MHz": 3.78, "highest_NQR_line_MHz": 1.11}, "O5": {"Vzz_1e21_V_per_m2": 6.33, "asymmetry": 0.46, "isotope": "17O", "quadrupole_coupling_size_MHz": 3.92, "highest_NQR_line_MHz": 1.13}, "O6": {"Vzz_1e21_V_per_m2": 8.27, "asymmetry": 0.5, "isotope": "17O", "quadrupole_coupling_size_MHz": 5.12, "highest_NQR_line_MHz": 1.47}, "O7": {"Vzz_1e21_V_per_m2": 7.92, "asymmetry": 0.5, "isotope": "17O", "quadrupole_coupling_size_MHz": 4.9, "highest_NQR_line_MHz": 1.41}, "O8": {"Vzz_1e21_V_per_m2": 7.04, "asymmetry": 0.75, "isotope": "17O", "quadrupole_coupling_size_MHz": 4.36, "highest_NQR_line_MHz": 1.2}, "O9": {"Vzz_1e21_V_per_m2": -14.0, "asymmetry": 0.87, "isotope": "17O", "quadrupole_coupling_size_MHz": 8.64, "highest_NQR_line_MHz": 2.34}, "O10": {"Vzz_1e21_V_per_m2": 7.13, "asymmetry": 0.77, "isotope": "17O", "quadrupole_coupling_size_MHz": 4.41, "highest_NQR_line_MHz": 1.21}}}, "ground_state": {"method": "r²SCAN", "program": "dft", "energy_above_hull_meV_per_atom": 8, "magnetic_order": "none"}, "notes_on_the_results": {"notes": ["By Löwdin's projections, Al's p orbital along the axis of Vzz holds 0.40 electrons, and the two across it 0.38 each on average. These counts move charge from anions to cations, so they compare only between sites with like neighbours, and to about 0.03 electron. In our tests an imbalance of under 0.2 electron followed the gradient poorly.", "Where the asymmetry is near 1, Vzz's sign and axis say little."]}, "run_times": {"this_property": ["r²SCAN single point with electric field gradients (40 atoms, 96 k-points): 18 s on 16 vCPUs (Intel Xeon).", "r²SCAN single point (40 atoms, 96 k-points): 25 s on 16 vCPUs (AMD EPYC).", "Together these used 11 vCPU-minutes."]}}